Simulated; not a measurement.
{"material": "amorphous SiO₂/largely crystalline HfO₂ with an oxide layer of 75% Th and 25% Mg", "family": "dipole layers between amorphous silica and largely crystalline hafnia", "design": {"dopant": "Th", "codopant": "Mg", "share": 25}, "added_cations_1e14_per_cm2": {"Mg": 1.81, "Th": 5.44}, "method": "Learned potentials made this structure. NEP89 quenched the two films, and PET-MAD relaxed them, and then, with every mass set to 25 u, melted the middle of the stack at 5000 K, held it at 3200 K for 4.5 ps, cooled it to 1400 K in 9 ps and then to 100 K, and relaxed it. r²SCAN at 500 eV (PAW, Γ point, dipole correction) then relaxed it for up to 12 steps, towards 0.12 eV/Å. Atoms tagged 0 stayed where the potentials put them, and those tagged 2 moved as one body. The undoped stacks' and crystalline oxides' values were calculated beforehand in the DFT code, with the same PAW files. A threshold shift is the vacuum step of a blank, which is the same stack with a layer of HfO₂, less this stack's.", "check_against_measurements": "This method missed its check: for six elements, differences between mean shifts were 0.32 V off, where 0.25 was allowed and predicting no change gives 0.44. That supports a large change's direction, and not its size. The other quantities are unchecked. No measured shift was compared for Th.", "limits": "There is no silicon channel, gate metal or fixed charge, and the layer was put at the interface by hand. The potentials have no explicit long-range electrostatics. PET-MAD's energies favour large dipoles more than r²SCAN's do, so it probably exaggerates differences between layers. The slab's free faces can set its gap. The melt's height is fixed by an assumed volume for each oxide, which the added thickness mostly repeats.", "note": "This is one small glass. Its step scatters from glass to glass by 0.6 to 1.2 V, depending on the layer, so only the mean of many is a prediction. A state's shares are as the DFT code divides it among the atoms, and another division would give other shares.", "zero_of_the_shifts": "The blank only adds HfO₂ to HfO₂, which should shift nothing, yet its vacuum step lies 0.26 ± 0.05 V from that of the stack with no layer, for an unknown cause. So the zero of these shifts is unsure by about that much, and those from the blank were mostly more negative than the measured ones.", "threshold_shift_of_all_cells_V": {"mean": -0.426, "standard_error": 0.066, "cells": 126, "mean_from_the_stack_with_no_layer": -0.151}, "r2SCAN": {"vacuum_step_hafnia_less_silica_eV": 0.221, "slab_gap_eV": 3.543, "highest_filled_state_shares": {"O": 0.9, "Si": 0.0, "Hf": 0.06, "Mg": 0.0, "Th": 0.04}, "lowest_empty_state_shares": {"O": 0.52, "Si": 0.13, "Hf": 0.0, "Mg": 0.0, "Th": 0.34}, "threshold_shift_V": -2.075, "largest_force_left_eV_per_angstrom": 0.085, "dopants": {"Mg": {"effective_coordination_number": 4.33, "oxygen_bond_angstrom": 2.103, "share_of_its_oxygens_on_Si": 0.7, "share_of_its_oxygens_on_Hf": 0.4}, "Th": {"effective_coordination_number": 5.39, "oxygen_bond_angstrom": 2.303, "share_of_its_oxygens_on_Si": 0.34, "share_of_its_oxygens_on_Hf": 0.59}}, "Si_O_Si_bridges": 41, "oxygens_on_one_Si": 14, "O_O_bonds": 0}, "structure_from_the_learned_potentials": {"cell_angstrom": [10.5, 10.5, 29.0], "elements": "O O O O O O O O O O Si O O Si O Si O Si Si Si O O Si O Si Si O O O O O O O O O Si Si Si Si O O O O Si Si Si Si O O O O O O Si O Si Si Si O Si Si O O O Si O O O O O O O Hf O O Hf O O O Hf Hf O Hf O Hf Hf Hf Hf O Hf O O Hf O O O Hf Hf Hf O O O O O O O O O O O O Hf Hf O Hf Hf O O O Hf O O Hf O O O O O Hf O O O O O O Hf O O Hf O O O O Hf Mg Th O O O O Th Mg O O O Th O O O Th Th O O O O Th", "tags": "0000001010011001100101110011100000010111111100110101001010111010101111111112112222111122112121221122222111122212112212111111212121221221221122221111111111111111111111", "positions_angstrom": [[5.554, 1.892, 6.067], [6.562, 4.452, 5.558], [10.26, 9.547, 7.504], [0.335, 1.472, 8.623], [4.855, 10.169, 7.431], [3.696, 0.195, 5.09], [8.875, 4.417, 11.553], [0.95, 10.071, 5.177], [7.172, 7.302, 14.4], [6.982, 8.707, 7.532], [5.445, 3.518, 6.361], [5.176, 7.73, 16.17], [2.173, 0.137, 11.974], [2.313, 3.588, 5.994], [0.058, 5.784, 7.77], [3.424, 7.405, 9.414], [2.515, 4.654, 12.182], [0.138, 5.9, 6.155], [1.889, 1.726, 8.226], [6.548, 8.355, 15.514], [4.656, 7.613, 8.336], [3.543, 8.677, 10.423], [0.825, 7.289, 13.445], [7.793, 3.498, 9.42], [2.177, 0.62, 5.55], [10.296, 10.442, 8.832], [6.718, 2.523, 11.623], [1.363, 8.12, 12.112], [9.137, 1.875, 11.252], [8.821, 9.131, 5.473], [3.919, 3.954, 5.903], [5.776, 3.847, 7.951], [0.394, 7.495, 5.805], [2.238, 0.575, 7.159], [6.264, 9.827, 5.291], [5.0, 8.954, 11.097], [7.304, 8.705, 5.918], [3.434, 0.375, 12.962], [0.86, 6.024, 9.126], [10.403, 6.057, 12.857], [8.89, 10.394, 9.658], [6.534, 5.675, 10.03], [3.76, 6.177, 10.362], [2.995, 4.789, 10.689], [7.601, 5.665, 6.001], [6.919, 4.729, 8.755], [8.888, 0.271, 11.261], [4.754, 10.166, 12.132], [7.612, 5.646, 7.623], [1.946, 7.217, 8.802], [9.173, 5.46, 5.554], [10.126, 10.026, 12.005], [2.057, 3.175, 7.542], [10.387, 9.056, 5.961], [0.892, 9.69, 9.831], [5.102, 0.3, 5.947], [6.594, 6.261, 11.573], [5.566, 8.991, 8.297], [1.693, 4.764, 9.693], [1.088, 9.573, 11.438], [8.112, 3.104, 10.988], [7.103, 7.134, 5.464], [5.759, 7.677, 11.662], [1.957, 2.213, 5.128], [9.481, 5.9, 11.56], [1.336, 4.87, 5.644], [5.801, 9.616, 9.802], [8.169, 6.908, 11.736], [4.156, 3.745, 10.337], [10.228, 6.394, 10.221], [2.944, 1.522, 9.423], [3.958, 1.899, 12.704], [6.446, 5.869, 19.637], [4.576, 4.777, 19.322], [1.316, 7.215, 20.224], [1.26, 7.4, 22.377], [4.741, 2.04, 20.296], [8.386, 4.661, 19.606], [8.259, 6.035, 23.853], [10.01, 4.735, 23.482], [4.762, 2.151, 22.38], [4.762, 6.032, 23.849], [10.119, 5.767, 19.804], [1.607, 8.831, 16.319], [9.808, 2.471, 15.557], [8.028, 3.299, 18.193], [6.508, 9.984, 23.479], [6.512, 4.739, 23.48], [0.831, 0.916, 15.767], [6.386, 0.87, 19.767], [6.508, 8.511, 22.087], [8.24, 7.09, 20.229], [1.259, 2.149, 22.381], [2.997, 7.275, 18.13], [1.258, 8.84, 23.902], [8.257, 0.782, 23.857], [1.05, 8.347, 18.348], [8.434, 8.318, 18.478], [10.007, 9.986, 23.48], [3.01, 3.261, 22.096], [10.01, 3.261, 22.094], [8.256, 8.841, 23.899], [4.763, 3.592, 23.906], [10.158, 8.268, 14.116], [1.336, 1.824, 20.294], [5.96, 3.164, 15.267], [6.594, 4.771, 17.675], [4.756, 0.782, 23.852], [10.01, 8.511, 22.09], [3.009, 8.512, 22.09], [9.527, 2.029, 17.604], [8.259, 7.399, 22.375], [2.817, 0.493, 16.299], [10.074, 9.001, 19.685], [4.758, 7.4, 22.375], [3.011, 4.735, 23.482], [4.218, 9.911, 17.123], [1.26, 6.031, 23.85], [10.031, 6.871, 18.127], [4.729, 8.439, 18.324], [6.428, 2.059, 18.084], [6.372, 9.791, 14.717], [10.307, 9.715, 15.596], [8.334, 3.022, 14.129], [8.26, 3.592, 23.907], [3.11, 1.823, 17.986], [10.007, 5.983, 21.894], [4.796, 10.004, 19.645], [8.26, 2.149, 22.382], [7.702, 10.032, 19.152], [1.259, 3.589, 23.91], [3.002, 0.734, 21.896], [1.871, 10.072, 18.87], [3.01, 5.984, 21.896], [10.005, 0.733, 21.897], [3.087, 0.902, 19.763], [4.759, 8.84, 23.903], [6.507, 0.734, 21.896], [2.949, 5.888, 19.789], [4.722, 7.166, 20.224], [1.256, 0.781, 23.854], [6.511, 5.984, 21.892], [6.512, 3.262, 22.093], [3.008, 9.987, 23.48], [8.248, 8.46, 13.168], [2.752, 4.051, 14.289], [8.776, 4.09, 16.411], [9.924, 9.565, 17.471], [7.818, 8.547, 16.515], [3.45, 2.268, 15.531], [4.79, 1.8, 10.507], [3.151, 7.16, 15.934], [1.314, 4.771, 19.45], [3.255, 10.296, 14.404], [3.633, 5.12, 16.063], [7.217, 4.913, 14.977], [8.162, 1.998, 20.158], [8.891, 0.622, 14.926], [6.322, 5.245, 12.757], [6.882, 1.303, 13.996], [4.601, 3.435, 17.336], [1.985, 6.691, 14.362], [7.671, 10.248, 12.184], [6.501, 7.448, 18.446], [0.756, 3.554, 14.831], [10.046, 0.659, 19.452]]}, "structure_after_r2SCAN": {"cell_angstrom": [10.5, 10.5, 29.0], "elements": "O O O O O O O O O O Si O O Si O Si O Si Si Si O O Si O Si Si O O O O O O O O O Si Si Si Si O O O O Si Si Si Si O O O O O O Si O Si Si Si O Si Si O O O Si O O O O O O O Hf O O Hf O O O Hf Hf O Hf O Hf Hf Hf Hf O Hf O O Hf O O O Hf Hf Hf O O O O O O O O O O O O Hf Hf O Hf Hf O O O Hf O O Hf O O O O O Hf O O O O O O Hf O O Hf O O O O Hf Mg Th O O O O Th Mg O O O Th O O O Th Th O O O O Th", "tags": "0000001010011001100101110011100000010111111100110101001010111010101111111112112222111122112121221122222111122212112212111111212121221221221122221111111111111111111111", "positions_angstrom": [[5.554, 1.892, 6.067], [6.562, 4.452, 5.558], [10.26, 9.547, 7.504], [0.335, 1.472, 8.623], [4.855, 10.169, 7.431], [3.696, 0.195, 5.09], [8.869, 4.61, 11.497], [0.95, 10.071, 5.177], [6.878, 7.578, 14.398], [6.982, 8.707, 7.532], [5.445, 3.518, 6.361], [4.905, 8.242, 16.128], [2.221, 0.399, 11.89], [2.313, 3.588, 5.994], [0.058, 5.784, 7.77], [3.388, 7.42, 9.383], [2.544, 4.633, 12.189], [0.138, 5.9, 6.155], [1.889, 1.726, 8.226], [6.297, 8.737, 15.443], [4.656, 7.613, 8.336], [3.459, 8.722, 10.35], [0.596, 7.637, 13.48], [7.863, 3.56, 9.367], [2.177, 0.62, 5.55], [10.296, 10.442, 8.832], [6.722, 2.732, 11.559], [1.317, 8.421, 12.221], [9.157, 2.06, 11.191], [8.821, 9.131, 5.473], [3.919, 3.954, 5.903], [5.776, 3.847, 7.951], [0.394, 7.495, 5.805], [2.238, 0.575, 7.159], [6.264, 9.827, 5.291], [4.894, 8.988, 11.054], [7.304, 8.705, 5.918], [3.463, 0.526, 12.932], [0.818, 6.094, 9.135], [10.329, 6.338, 12.823], [8.89, 10.48, 9.656], [6.494, 5.686, 10.003], [3.693, 6.213, 10.368], [2.948, 4.806, 10.682], [7.601, 5.665, 6.001], [6.919, 4.729, 8.755], [8.881, 0.462, 11.241], [4.652, 10.12, 12.139], [7.612, 5.646, 7.623], [1.93, 7.236, 8.735], [9.173, 5.46, 5.554], [10.17, 10.372, 12.014], [2.057, 3.175, 7.542], [10.387, 9.056, 5.961], [0.887, 9.734, 9.846], [5.102, 0.3, 5.947], [6.532, 6.336, 11.523], [5.566, 8.991, 8.297], [1.596, 4.822, 9.747], [1.089, 9.827, 11.455], [8.137, 3.274, 10.965], [7.103, 7.134, 5.464], [5.662, 7.718, 11.597], [1.957, 2.213, 5.128], [9.415, 6.117, 11.531], [1.336, 4.87, 5.644], [5.757, 9.643, 9.79], [8.062, 7.056, 11.705], [4.072, 3.764, 10.217], [10.186, 6.582, 10.188], [2.98, 1.504, 9.377], [4.25, 1.934, 12.653], [6.197, 6.402, 19.579], [4.317, 5.328, 19.276], [1.069, 7.772, 20.152], [1.003, 7.97, 22.304], [4.477, 2.585, 20.192], [8.164, 5.206, 19.57], [8.002, 6.604, 23.78], [9.753, 5.305, 23.409], [4.505, 2.721, 22.307], [4.505, 6.602, 23.776], [9.876, 6.322, 19.743], [1.366, 9.294, 16.237], [9.528, 2.879, 15.557], [7.798, 3.794, 18.206], [6.251, 10.554, 23.406], [6.256, 5.308, 23.407], [0.574, 1.344, 15.656], [6.127, 1.372, 19.716], [6.251, 9.081, 22.014], [7.977, 7.643, 20.152], [1.002, 2.719, 22.309], [2.748, 7.811, 18.066], [1.002, 9.41, 23.83], [8.001, 1.352, 23.784], [0.795, 8.862, 18.262], [8.174, 8.836, 18.394], [9.751, 10.556, 23.407], [2.754, 3.831, 22.023], [9.753, 3.831, 22.021], [8.0, 9.411, 23.826], [4.506, 4.161, 23.834], [9.88, 8.58, 14.076], [1.089, 2.364, 20.225], [5.744, 3.455, 15.297], [6.348, 5.234, 17.686], [4.499, 1.352, 23.779], [9.753, 9.081, 22.017], [2.753, 9.082, 22.017], [9.288, 2.498, 17.606], [8.002, 7.969, 22.302], [2.554, 0.987, 16.238], [9.812, 9.498, 19.597], [4.502, 7.97, 22.303], [2.754, 5.305, 23.409], [3.998, 10.47, 17.079], [1.004, 6.6, 23.778], [9.78, 7.388, 18.046], [4.476, 8.974, 18.277], [6.202, 2.543, 18.039], [6.222, 10.073, 14.494], [10.05, 10.138, 15.508], [8.096, 3.438, 14.098], [8.004, 4.162, 23.834], [2.816, 2.324, 17.915], [9.75, 6.552, 21.822], [4.529, 10.531, 19.611], [8.003, 2.719, 22.309], [7.443, 10.558, 19.055], [1.002, 4.159, 23.837], [2.745, 1.303, 21.823], [1.6, 10.608, 18.771], [2.753, 6.554, 21.823], [9.748, 1.303, 21.824], [2.824, 1.421, 19.7], [4.502, 9.41, 23.83], [6.25, 1.304, 21.823], [2.699, 6.439, 19.736], [4.457, 7.725, 20.159], [1.0, 1.351, 23.781], [6.254, 6.554, 21.82], [6.256, 3.832, 22.02], [2.751, 10.557, 23.408], [7.88, 8.768, 13.165], [2.375, 4.598, 14.399], [8.526, 4.524, 16.41], [9.666, 10.053, 17.376], [7.575, 8.973, 16.418], [3.145, 2.769, 15.467], [4.842, 1.858, 10.446], [2.937, 7.652, 15.941], [1.064, 5.33, 19.388], [3.107, 10.649, 14.402], [3.53, 5.59, 16.054], [6.949, 5.266, 14.989], [7.905, 2.539, 20.09], [8.624, 1.029, 14.917], [6.218, 5.374, 12.729], [6.639, 1.724, 13.971], [4.376, 3.884, 17.369], [1.722, 7.047, 14.452], [7.616, 10.473, 12.093], [6.235, 7.966, 18.378], [0.391, 4.038, 14.856], [9.802, 1.16, 19.418]]}, "run_times": ["melt and quench of 2 cells with the learned potential PET-MAD, 64 runs (166 atoms): 3,061 to 6,061 s each on 4 vCPUs (AMD EPYC, Intel Xeon).", "r²SCAN relaxation, 127 runs (166 atoms): 162 to 914 s each on 16 vCPUs (AMD EPYC, Intel Xeon).", "HSE06 single point, 4 runs (166 atoms): 492 to 948 s each on 16 vCPUs (AMD EPYC, Intel Xeon)."]}